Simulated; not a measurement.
{"formula": "SrPdCuSi2", "space_group": "I-4m2", "property": "relaxed structure and formation energy", "method": {"name": "r²SCAN", "program": "dft", "known_error": "On alloys and other crystals with few anions or none in our tests, it missed measured formation enthalpies by 0.05 eV per atom and volumes by 1.5% on average. Its competing phases and elements may have used any of our builds. Put on one zero, their energies agreed within 0.13 meV per atom in nine of ten, but about one magnetic run in fifty ended in another state."}, "notes": ["A learned potential took the relaxation's first steps, and DFT finished it. No distortion of lower symmetry was looked for, except any that an order of spins or orbitals brings, so the crystal may be unstable against one.", "The hull is built from a list of measured and predicted phases of these elements, in the same method. Most of those were relaxed by a learned potential and then loosely by DFT, which in a few left the potential's cell as it was.", "In our tests the cohesive energies of 22 transition metals missed by 0.4 eV per atom on average, and a compound carries its elements' errors in proportion.", "The states at the Fermi level are averaged over about 0.1 eV.", "The formation energy is relative to fcc Sr (ferromagnetic in r²SCAN, unlike the real metal; the moments lower that metal by about 8 meV per Sr atom), fcc Pd (ferromagnetic in r²SCAN, unlike the real metal; the moments lower that metal by about 10 meV per Pd atom), fcc Cu and diamond Si.", "Our list of phases has no other structure of this formula, so none was compared."], "values": {"formation_energy_eV_per_atom": -0.561, "energy_above_hull_meV_per_atom": 16, "cohesive_energy_eV_per_atom": 4.39, "band_gap_eV": 0.0, "states_at_fermi_level_per_eV_per_atom": 0.42, "unenhanced_sommerfeld_coefficient_mJ_per_K2_per_mol_of_atoms": 0.98, "density_g_per_cm3": 5.82, "volume_Å3_per_atom": 17.91, "magnetic_order": "none", "dimensions_of_bonding": 3, "is_polar": false, "nearest_neighbours_Å": {"Cu–Si": 2.46, "Pd–Si": 2.46, "Sr–Si": 3.25}, "neighbours": {"Sr": "8 Si at 3.25 Å, 4 Pd at 3.26 Å and 4 Cu at 3.26 Å [2 more Si at 3.71 Å]", "Pd": "4 Si at 2.46 Å, 4 Cu at 3.01 Å and 4 Sr at 3.26 Å", "Cu": "4 Si at 2.46 Å, 4 Pd at 3.01 Å and 4 Sr at 3.26 Å", "Si": "2 Pd at 2.46 Å, 2 Cu at 2.46 Å, 1 Si at 2.48 Å and 4 Sr at 3.25 Å [1 more Sr at 3.71 Å]"}, "lowest_mixture_of_other_formulas": [{"formula": "SrPd2Si2", "space_group": "I4/mmm", "share_of_atoms": 0.467, "formation_energy_eV_per_atom": -0.763, "structure_is_from": "the Materials Project"}, {"formula": "SrCu9Si4", "space_group": "I4/mcm", "share_of_atoms": 0.249, "formation_energy_eV_per_atom": -0.243, "structure_is_from": "the Materials Project"}, {"formula": "Sr2CuSi3", "space_group": "Fmmm", "share_of_atoms": 0.24, "formation_energy_eV_per_atom": -0.549, "structure_is_from": "OQMD"}, {"formula": "Sr2Pd3Si5", "space_group": "Ibam", "share_of_atoms": 0.044, "formation_energy_eV_per_atom": -0.656, "structure_is_from": "Alexandria"}], "energy_above_that_mixture_meV_per_atom": 16}, "structure": {"cell": {"a": 4.253, "c": 9.903}, "sites": [["Sr", "2a", 0, 0, 0], ["Pd", "2c", 0, 0.5, 0.25], ["Cu", "2d", 0, 0.5, 0.75], ["Si", "4e", 0, 0, 0.375]], "relaxed_in": "r²SCAN", "before_relaxation": {"source": "a calculated one, made by putting other elements into a structure from the Materials Project or the Crystallography Open Database and relaxing it with the learned potential PET-OMat", "space_group": "I-4m2", "cell": {"a": 4.272, "c": 9.974}, "sites": [["Sr", "2a", 0, 0, 0], ["Pd", "2c", 0, 0.5, 0.25], ["Cu", "2d", 0, 0.5, 0.75], ["Si", "4e", 0, 0, 0.376]]}}, "notes_on_the_results": {"notes": ["No lower state came from starting with parallel or opposed spins."]}, "run_times": {"relaxation_and_ground_state": ["The learned potential PET-MAD, first guess at the structure, which DFT may not use (5 atoms): 12 s on 4 vCPUs (AMD EPYC).", "r²SCAN single point, 11 runs: from 7 s (5 atoms, 400 k-points, light settings) to 27 s (10 atoms, 216 k-points, spin-polarised, light settings) on 4 vCPUs (AMD EPYC), summing to 2.1 min.", "r²SCAN single point (10 atoms, 256 k-points, spin-polarised, light settings): 14 s on 16 vCPUs (AMD EPYC).", "r²SCAN relaxation, 2 runs (5 atoms, 5 steps): 15 s (400 k-points) and 23 s (972 k-points) on 4 vCPUs (AMD EPYC).", "r²SCAN single point with band energies (5 atoms, 512 k-points, bands at 210 k-points): 17 s on 4 vCPUs (AMD EPYC).", "Together these used 17 vCPU-minutes."]}}